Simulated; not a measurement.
{"formula": "EuClF", "space_group": "P4/nmm", "property": "orbital make-up of the electronic states", "method": {"name": "r²SCAN, with Löwdin's projections of the states", "program": "our DFT code", "known_error": "In our tests on 61 crystals, our DFT code and VASP agreed within 0.05 eV on a centre and 1 point on a share nine times in ten, but another choice of orbitals often changes a share by 10 to 60% of itself, and typically moves a centre by 0.1 eV, or by 0.3 for an early metal's d and 0.7 for a metal's p."}, "notes": ["Our DFT code projects the states on free atoms' orbitals, made orthogonal by Löwdin's method, and our own script averages over energy, so counts and shares are approximate.", "A shell's centre is the mean energy of the middle 80% of its filled states, over all its element's atoms, and its marks are the means around their 10% and 90% points. Its count includes its share of the bonds, so a formally empty shell has one too.", "What a shell has below the lowest energy that is counted, as in the 2s bands of N, O and F, is left out, so its count can be short.", "Energies are from the valence-band top, and states are counted down to −12 eV. A shell may have gaps between its marks, so its centre is a mean and needn't be a level. Weight in a distant band can pull a mark far out, and the centre too.", "The shares of the highest filled and the lowest empty state are means over any states that are degenerate with them. Those within 0.3 eV can differ, since a flatter band nearby can outweigh that state.", "The rest of the states lies in shells that aren't named, such as most elements' outer s, or in no orbital, as between the atoms. Most metals' empty p shells aren't projected on, so their neighbours' counts and shares take in part of that weight.", "The d shell of Eu is wide enough to take in part of the neighbours' states, so its weight in the filled states can be too high.", "These states are calculated without spin–orbit coupling, which would split Eu 4f.", "The remaining notes are on the crystal's structure and ground state.", "r²SCAN can make the volume of a compound of divalent Eu 5% too small.", "r²SCAN puts europium's filled 4f states too high, so the real gap may be much wider than r²SCAN's.", "r²SCAN can choose the wrong magnetic order, or give one to a crystal that really has none."], "caution": "The crystal's structure or ground state is in some doubt; see the notes after the results.", "values": {"filled_shells": {"Eu 5d": {"electrons_per_atom": 0.8, "centre_eV": -6.9, "lower_mark_eV": -8.1, "upper_mark_eV": -4.5}, "Eu 4f": {"electrons_per_atom": 7.0, "centre_eV": -0.1, "lower_mark_eV": -0.2, "upper_mark_eV": 0.0}, "Cl 3p": {"electrons_per_atom": 5.4, "centre_eV": -5.78, "lower_mark_eV": -6.8, "upper_mark_eV": -5.2}, "F 2p": {"electrons_per_atom": 5.5, "centre_eV": -7.5, "lower_mark_eV": -8.1, "upper_mark_eV": -6.6}}, "shares_within_0.3_eV_of_the_valence_band_top_percent": {"Eu 4f": 99, "Eu 5d": 1}, "shares_within_0.3_eV_of_the_conduction_band_bottom_percent": {"Eu 5d": 73, "Eu 4f": 12, "Cl 3p": 1, "the rest": 14}, "shares_of_the_highest_filled_state_percent": {"Eu 4f": 99, "F 2p": 1}, "shares_of_the_lowest_empty_state_percent": {"Eu 5d": 70, "Eu 4f": 15, "the rest": 14}, "other_spins_edge_below_the_valence_band_top_eV": 4.95, "other_spins_edge_above_the_conduction_band_bottom_eV": 0.32, "top_and_bottom_have_opposite_spins": false}, "structure": {"origin_choice": 2, "cell": {"a": 4.087, "c": 6.978}, "sites": [["Eu", "2c", 0.25, 0.25, 0.2053], ["Cl", "2c", 0.25, 0.25, 0.6456], ["F", "2a", 0.75, 0.25, 0]], "relaxed_in": "r²SCAN", "starting_structure": "a calculated one from the Materials Project"}, "ground_state": {"method": "r²SCAN", "program": "our DFT code", "energy_above_hull_meV_per_atom": 0, "magnetic_order": "ferromagnetic", "kind_of_order_is_decided_in_this_method": false}, "notes_on_the_results": {"notes": ["The remaining notes are on the crystal's structure and ground state.", "The magnetic order is undecided, since the lowest states are too close to rank with confidence.", "The gap depends on the order: in r²SCAN and on the same k-points, another state, with opposed spins and no net moment, has a gap that is 0.15 eV wider."]}, "run_times": {"this_property": ["Our DFT code, r²SCAN single point with density of states (6 atoms, 144 k-points, 1,568-point k-mesh for the density of states, spin-polarised): 16 s on 16 vCPUs (AMD EPYC)."]}}